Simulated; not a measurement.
{"formula": "Rb2SrCdBr6", "space_group": "P2_1/c", "property": "relaxed structure and formation energy", "method": {"name": "r²SCAN+rVV10", "program": "dft"}, "notes": ["A learned potential took the relaxation's first steps, and DFT finished it. No distortion of lower symmetry was looked for, except any that an order of spins or orbitals brings, so the crystal may be unstable against one.", "The hull is built from a list of measured and predicted phases of these elements, in the same method. Most of those were relaxed by a learned potential and then loosely by DFT, which in a few left the potential's cell as it was.", "A label such as Br1 counts that element's sites, in the structure's order.", "The formation energy is relative to bcc Rb, fcc Sr (ferromagnetic in r²SCAN+rVV10, unlike the real metal; the moments lower that metal by about 8 meV per Sr atom), hcp Cd and solid Br₂.", "Our list of phases has no other structure of this formula, so none was compared.", "The gap of a halide in r²SCAN+rVV10 is typically 25 to 35% too narrow, by our tests."], "values": {"formation_energy_eV_per_atom": -1.838, "energy_above_hull_meV_per_atom": 33, "cohesive_energy_eV_per_atom": 3.22, "band_gap_eV": 4.06, "gap_is_direct": false, "least_direct_gap_eV": 4.13, "density_g_per_cm3": 4.1, "volume_Å3_per_atom": 34.47, "magnetic_order": "none", "dimensions_of_bonding": 3, "is_polar": false, "nearest_neighbours_Å": {"Cd–Br": 2.76, "Sr–Br": 2.99, "Rb–Br": 3.4}, "neighbours": {"Rb": "8 Br at 3.40 to 3.86 Å [1 more Br at 4.38 Å]", "Sr": "6 Br (2 at 2.99, 2 at 3.01 and 2 at 3.02 Å) [SrBr₆ octahedron]", "Cd": "6 Br (2 at 2.76, 2 at 2.78 and 2 at 2.79 Å) [CdBr₆ octahedron]", "Br1": "1 Cd at 2.76 Å, 1 Sr at 2.99 Å and 2 Rb at 3.42 Å", "Br2": "1 Cd at 2.78 Å, 1 Sr at 3.02 Å and 3 Rb (1 at 3.40, 1 at 3.64 and 1 at 3.86 Å)", "Br3": "1 Cd at 2.79 Å, 1 Sr at 3.01 Å and 3 Rb (1 at 3.43, 1 at 3.65 and 1 at 3.77 Å)"}, "lowest_mixture_of_other_formulas": [{"formula": "RbCdBr3", "space_group": "Pnma", "share_of_atoms": 0.417, "formation_energy_eV_per_atom": -1.463, "structure_is_from": "the Materials Project"}, {"formula": "RbSr2Br5", "space_group": "P2_1/c", "share_of_atoms": 0.4, "formation_energy_eV_per_atom": -2.347, "structure_is_from": "the Materials Project"}, {"formula": "Rb4CdBr6", "space_group": "R-3c", "share_of_atoms": 0.183, "formation_energy_eV_per_atom": -1.758, "structure_is_from": "the Materials Project"}], "energy_above_that_mixture_meV_per_atom": 33}, "structure": {"cell": {"a": 7.641, "b": 8.093, "c": 13.461, "beta": 124.08}, "sites": [["Rb", "4e", 0.2794, 0.0776, 0.7524], ["Sr", "2a", 0, 0, 0], ["Cd", "2d", 0.5, 0, 0.5], ["Br", "4e", 0.1701, 0.0151, 0.2615], ["Br", "4e", 0.2453, 0.685, 0.0449], ["Br", "4e", 0.3662, 0.2062, 0.046]], "relaxed_in": "r²SCAN+rVV10", "before_relaxation": {"source": "a calculated one from the Alexandria database", "space_group": "P2_1/c", "cell": {"a": 7.911, "b": 8.203, "c": 13.787, "beta": 124.52}, "sites": [["Rb", "4e", 0.2728, 0.0646, 0.7519], ["Sr", "2a", 0, 0, 0], ["Cd", "2d", 0.5, 0, 0.5], ["Br", "4e", 0.1727, 0.0194, 0.261], ["Br", "4e", 0.2561, 0.6945, 0.0442], ["Br", "4e", 0.3549, 0.2138, 0.0461]]}}, "notes_on_the_results": {"notes": ["Through its 6 Br, Sr shares corners with 6 Cd. Through its 6 Br, Cd shares corners with 6 Sr. That count leaves out Rb.", "No moments survive from a start with parallel spins.", "The band gap is indirect, from the zone-boundary point k = (0, 0.5, 0.5) to Γ. The least direct gap lies at Γ. Here k is in the reciprocal axes of the conventional cell."], "on_the_method": {"known_error": "On compounds with a large volume per atom in our tests, it missed measured formation enthalpies by 0.06 eV per atom and volumes by 1.7% on average. Its competing phases and elements may have used any of our builds. Put on one zero, their energies agreed within 0.13 meV per atom in nine of ten, but about one magnetic run in fifty ended in another state."}}, "run_times": {"relaxation_and_ground_state": ["The learned potential PET-MAD, first guess at the structure, which DFT may not use (20 atoms): 15 s on 4 vCPUs (AMD EPYC).", "r²SCAN+rVV10 single point, 2 runs (20 atoms): 13 s (18 k-points, spin-polarised) and 17 s (60 k-points) on 16 vCPUs (Intel Xeon).", "r²SCAN+rVV10 relaxation (20 atoms, 18 k-points, 6 steps): 22 s on 16 vCPUs (Intel Xeon).", "r²SCAN+rVV10 single point with band energies, 2 runs (20 atoms, 18 k-points): 22 s (bands at 39 k-points) and 23 s (bands at 47 k-points) on 16 vCPUs (Intel Xeon).", "Together these used 27 vCPU-minutes."]}}